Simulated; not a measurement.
{"formula": "K2MnF5·H2O", "space_group": "P2_1/m", "property": "band gap and magnetic moments under pressure", "method": {"name": "r²SCAN+U (U = 1.7 eV on Mn), from cells of slightly less and more volume with the shape and atoms relaxed, at 0 K", "program": "dft", "known_error": "In our tests of r²SCAN on nine mostly stiff crystals without moments, the gap's dE/d ln V was on average 1.0 eV from the measured one and its dE/dP 7 meV per GPa, though a soft crystal's error per GPa can be many times that, and those tests say nothing of a magnet's slopes."}, "notes": ["The remaining notes are on the crystal's structure and ground state.", "In our tests on five chlorides and bromides, the gap in r²SCAN with a U was up to 1.5 eV too narrow. We have tested no fluoride, whose gap may be several eV too narrow.", "r²SCAN+U can choose the wrong magnetic order, or give one to a crystal that really has none."], "values": {"gap_slope_with_pressure_meV_per_GPa": null, "gap_slope_with_log_volume_eV": null, "least_direct_gap_slope_with_log_volume_eV": null, "log_moment_slope_with_log_volume": null, "hydrostatic_bulk_modulus_GPa": null}, "structure": {"cell": {"a": 5.87, "b": 8.254, "c": 6.102, "beta": 96.93}, "sites": [["K", "2e", 0.0853, 0.25, 0.5269], ["K", "2e", 0.4993, 0.25, 0.1023], ["Mn", "2a", 0, 0, 0], ["O", "2e", 0.5661, 0.25, 0.5533], ["H", "4f", 0.3663, 0.6551, 0.3691], ["F", "2e", 0.946, 0.25, 1.0171], ["F", "4f", 0.2016, 0.0112, 0.2639], ["F", "4f", 0.2436, 0.0329, 0.8394]], "relaxed_in": "r²SCAN+U (U = 1.7 eV on Mn)", "starting_structure": "a measured one from the Crystallography Open Database"}, "ground_state": {"method": "r²SCAN+U", "program": "dft", "energy_above_hull_meV_per_atom": 0, "band_gap_eV": 2.19, "magnetic_order": "antiferromagnetic"}, "notes_on_the_results": {"notes": ["Under pressure the cell's shape doesn't follow smoothly, so the numbers that follow may be far off, and don't count as results. With 2% less and more volume (steps of 0.02 in ln V), and the shape and atoms relaxed, in the same magnetic order, the pressure changes by +0.40 and −0.27 GPa, which is a bulk modulus of 16.6 GPa. Each 1% of volume changes a by 0.39%, b by −0.05% and c by 0.67%, and the angles too. The r²SCAN+U gap changes by +8 meV when squeezed and by −3 meV when stretched, so dE/d ln V is −0.28 eV and dE/dP is 16.6 meV per GPa. The gap stays direct, so the least direct gap has nearly the same slope. The integral of the spin density's size, which is 0.37 μB per atom, changes by −0.02% when squeezed and by +0.03% when stretched, so d ln m/d ln V is 0.01."]}, "run_times": {"this_property": ["r²SCAN+U relaxation in a fixed cell, 9 runs (22 atoms, 126 k-points, spin-polarised): from 37 s (2 steps) to 86 s (6 steps) on 16 vCPUs (AMD EPYC), summing to 9.9 min.", "r²SCAN+U single point with band energies, 3 runs (22 atoms, 126 k-points, bands at 69 k-points, spin-polarised): 29 to 39 s each on 16 vCPUs (AMD EPYC), summing to 1.7 min.", "Together these used 3.1 vCPU-hours."]}}